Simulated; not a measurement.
{"formula": "Cs5ClF4", "space_group": "C2/m", "property": "band gap", "method": {"name": "HSE06, without phonons or spin–orbit coupling, but for the values that name the coupling", "program": "dft"}, "values": {"band_gap_eV": 6.68, "gap_type": "direct", "valence_top_at": "Γ", "conduction_bottom_at": "Γ", "least_direct_gap_eV": 6.68, "band_gap_with_spin_orbit_eV": 6.66}, "structure": {"cell": {"a": 14.308, "b": 4.309, "c": 10.768, "beta": 119.44}, "sites": [["Cs", "2a", 0, 0, 0], ["Cs", "4i", 0.2076, 0, 0.8233], ["Cs", "4i", 0.3838, 0, 0.6205], ["Cl", "2c", 0, 0, 0.5], ["F", "4i", 0.2044, 0, 0.2847], ["F", "4i", 0.4089, 0, 0.1028]], "relaxed_in": "r²SCAN+rVV10", "starting_structure": "a calculated one from the Alexandria database"}, "ground_state": {"method": "r²SCAN+rVV10", "program": "dft", "energy_above_hull_meV_per_atom": 34, "band_gap_eV": 5.83, "magnetic_order": "none"}, "notes_on_the_results": {"notes": ["The gap with spin–orbit coupling is HSE06's, less the 0.02 eV that the coupling takes from the gap in r²SCAN on this structure."], "on_the_method": {"known_error": "In our tests on 19 halides to which it gave over 6 eV, HSE06 was 2 eV narrower than the measured gap on average."}}, "run_times": {"this_property": ["HSE06 single point with band energies (10 atoms, 24 k-points, bands at 5 k-points): 17 s on 16 vCPUs (Intel Xeon).", "r²SCAN single point, 2 runs (10 atoms): 11 s (36 k-points) and 25 s (144 k-points) on 4 vCPUs (Intel Xeon).", "r²SCAN single point with band energies (10 atoms, 36 k-points, bands at 86 k-points): 9 s on 16 vCPUs (Intel Xeon).", "r²SCAN single point with band energies (10 atoms, 36 k-points, bands at 20 k-points): 14 s on 4 vCPUs (Intel Xeon).", "r²SCAN+SOC single point with band energies (10 atoms, 36 k-points, with a search for the band edges over many further k-points): 13 s on 16 vCPUs (Intel Xeon).", "Together these used 14 vCPU-minutes.", "Of these, the runs added for a study of the band edges with spin–orbit coupling (methods run: r²SCAN, r²SCAN+SOC) used 9.2 vCPU-minutes.", "A calculation may also rest on runs that weren't added for it."]}}